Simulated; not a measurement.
{"formula": "Ag4HfSe4", "space_group": "I-42m", "property": "piezoelectric response", "method": {"name": "r²SCAN+rVV10, from the Berry phases and stresses of strained cells, the Born charges and the vibrations at Γ, at 0 K, with the response to a field in r²SCAN", "program": "dft", "known_error": "In our tests of r²SCAN on three crystals like wurtzite, d₃₃ was 2 to 20% from the measured one, and a soft crystal's coefficients, or those whose electrons' and atoms' parts largely cancel, can be much further off."}, "notes": ["The coefficients are the independent ones of one domain, in Voigt's notation, with x along a and y in the plane of a and b. e is for a held strain, and d for a free crystal. Both change sign in the inverted crystal.", "The values leave out spin–orbit coupling.", "The remaining notes are on the crystal's structure and ground state.", "r²SCAN+rVV10 puts Cu's and Ag's filled d levels too high, so such a compound's gap is typically 0.6 to 1.1 eV too narrow, and can close."], "caution": "Some of these results are doubtful; see the notes after them.", "values": {"largest_longitudinal_e_C_per_m2": null, "largest_longitudinal_d_pC_per_N": null, "largest_shear_d_pC_per_N": null, "size_of_hydrostatic_d_pC_per_N": null, "largest_longitudinal_g_mV_m_per_N": null, "largest_thickness_coupling_k2_percent": null, "largest_shear_thickness_coupling_k2_percent": null, "largest_clamped_film_e31f_C_per_m2": null, "largest_harvesting_figure_GPa": null, "e_C_per_m2": null, "d_pC_per_N": null}, "structure": {"cell": {"a": 6.243, "c": 11.747}, "sites": [["Ag", "4c", 0, 0.5, 0], ["Ag", "4e", 0, 0, 0.2668], ["Hf", "2a", 0, 0, 0], ["Se", "8i", 0.2349, 0.2349, 0.125]], "relaxed_in": "r²SCAN+rVV10", "starting_structure": "a calculated one from the Alexandria database"}, "ground_state": {"method": "r²SCAN+rVV10", "program": "dft", "energy_above_hull_meV_per_atom": 95, "magnetic_order": "none"}, "notes_on_the_results": {"notes": ["The numbers that follow are only as calculated, and are too unsure to count as results. A small error in the forces would change the coefficients e by more than a quarter, mostly through the vibration at 14 cm⁻¹. That vibration's kinetic energy is 73% Ag and 27% Se.", "Piezoelectric stress coefficients, with x along a and y in the plane of a and b: e₁₄ = −0.47 and e₃₆ = −0.06 C/m². Strain coefficients, for a free crystal, as calculated but too unsure to count: d₁₄ = −279 and d₃₆ = −2.5 pC/N.", "Elastic constants, with the atoms free and no field: C₁₁ = 74.4, C₁₂ = 40.9, C₁₃ = 41.6, C₃₃ = 52.7, C₄₄ = 1.7 and C₆₆ = 23.1 GPa.", "The longitudinal e is largest in size along (x, y, z) = (0.58, 0.58, 0.58), at −0.39 C/m². Of that, +0.11 comes from the electrons with the atoms held, and −0.50 from the atoms' shifts.", "The coupling k² of a plate's longitudinal thickness vibration is too unsure to count as a result, since a strain or a vibration is so soft that a small error in its stiffness would change it by more than a quarter. A shear thickness vibration's k² is too unsure to count as a result, since a small error in the forces would change it by more than a quarter.", "A clamped film's transverse coefficient e₃₁,f is too unsure to count as a result, since a small error in the forces would change it by more than a quarter.", "The strain coefficients d are too unsure to count one by one, since together they would change by more than a quarter with C₁₁, C₂₂, … C₆₆ each 1 GPa stiffer and the vibrations stiffer by their likely error. Most of that change comes from the vibrations, the lowest of which is at 14 cm⁻¹. So stiffened, the largest longitudinal d would be 19.1 pC/N, a plate's largest voltage coefficient g would be 226 mV m/N and the largest shear coefficient would be 48.6 pC/N. The crystal isn't polar, so an equal pressure on all sides gives no polarisation.", "Those oversensitive figures came out as follows: the longitudinal k² 2.9%, the shear k² 61.9%, e₃₁,f 1.08 C/m², e₃₁,f²/ε 9.8 GPa, the largest longitudinal d 107.8 pC/N, a plate's largest g 699.6 mV m/N and the largest shear coefficient 278.8 pC/N.", "The lowest vibration at Γ, at 14 cm⁻¹, is too near zero to tell whether the crystal would distort."]}, "run_times": {"this_property": ["r²SCAN+rVV10 finite-difference Γ-point phonons with their ground state (9 atoms, 75 k-points): 57 s on 16 vCPUs (Intel Xeon).", "r²SCAN DFPT permittivity and Born charges with their ground state (9 atoms, 75 k-points, further k-points of its own for the field's response): 24 s on 16 vCPUs (AMD EPYC).", "r²SCAN+rVV10 single point with Berry-phase polarisation, 3 runs (9 atoms, 6×6×6 k-mesh): 45 to 71 s each on 4 vCPUs (Intel Xeon), summing to 3.0 min.", "r²SCAN+rVV10 single point with Berry-phase polarisation, 2 runs (9 atoms, 6×6×6 k-mesh): 18 to 37 s each on 16 vCPUs (Intel Xeon).", "Together these used 48 vCPU-minutes."]}}